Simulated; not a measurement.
{"formula": "U2RhIn8", "space_group": "P4/mmm", "property": "surface energy and work function", "of": {"face": "(1 0 0)", "terminations": ["5 In, with U2RhIn3 at 2.32 Å beneath it as cut", "U2RhIn3, with 5 In at 2.32 Å beneath it as cut"]}, "method": {"name": "r²SCAN on a slab", "program": "dft", "known_error": "In our r²SCAN tests on four faces of Fe and Ni, work functions were 0.25 to 1.0 eV too low, and Fe's mean surface energy matched measurement; other magnets' are untested."}, "notes": ["The slab was started in the crystal's magnetic order, and no other was tried at the face.", "Its f electrons can settle in other orbitals than the crystal's, which isn't checked directly. In our tests that moved a metal's surface energy by about 0.1 J/m², and made an oxide's far too high.", "The surface stress is rough: in our test on one face of a metal, it went from 0.8 to 1.9 N/m with the mesh and the thickness.", "The moments are sizes, for each element's outermost atoms, however deep those lie. Each is within a sphere whose radius is about 0.4 of its atom's shortest bond, so a change in that bond at the face changes the value by that alone.", "The cut breaks 17.7 In–In (3.24 to 3.30 Å), 14.2 U–In (3.25 to 3.29 Å) and 3.5 Rh–In (2.75 Å) bonds per nm², for the two new faces together.", "The slab's two sides differ, so its energy and stress are their means, and any pair of numbers is in the order of the terminations.", "The slab is bare and stoichiometric. A learned potential (PET-OMat) chose its cut and starting positions, from which r²SCAN relaxed it, with its middle held. A reconstruction may have been missed, and no other thickness was tried.", "The values leave out spin–orbit coupling.", "The remaining notes are on the crystal's structure and ground state.", "A partly filled 5f shell has several states in r²SCAN, and a calculation can end in one that is up to 0.1 eV per atom above the lowest, with another gap and another ranking of the magnetic orders. In our tests, r²SCAN's volumes for metals with moments on uranium ran from 4% too small to 7% too large.", "DFT can miss strong correlation in the 5f bands of uranium, so the real states at the Fermi level may be quite different.", "r²SCAN can give a metal moments that are too large, or that the real one lacks, and can choose the wrong order."], "caution": "Some of these results are doubtful; see the notes after them.", "structure": {"cell": {"a": 4.634, "c": 12.2}, "sites": [["U", "2g", 0, 0, 0.3083], ["Rh", "1a", 0, 0, 0], ["In", "2e", 0, 0.5, 0.5], ["In", "2h", 0.5, 0.5, 0.3068], ["In", "4i", 0, 0.5, 0.1214]], "relaxed_in": "r²SCAN", "starting_structure": "a calculated one from the Materials Project", "slab": {"atoms": 66, "thickness_A": 13.9, "surface_cell": {"a": 9.27, "b": 13.05, "gamma": 110.8}}}, "values": {"mean_surface_energy_J_per_m2": 1.06, "work_function_eV": [4.27, 3.67], "mean_tensile_surface_stress_averaged_over_directions_N_per_m": 1.2, "outer_atoms_move_out_from_slab_middle_A": [{"In": 0.04}, {"U": -0.01, "Rh": -0.13, "In": {"least": -0.04, "greatest": 0.18}}], "moment_within_spheres_of_topmost_atoms_μB": [{"U": 2.66}, {"U": 2.81}], "their_moment_within_spheres_in_the_crystal_μB": [{"U": 2.61}, {"U": 2.61}]}, "ground_state": {"method": "r²SCAN", "program": "dft", "energy_above_hull_meV_per_atom": 0, "magnetic_order": "antiferromagnetic"}, "notes_on_the_results": {"notes": ["Those differ slightly, which adds to the error of any difference between the runs, and can by itself fail a check.", "The remaining notes are on the crystal's structure and ground state.", "The ground state's moments on uranium are the spins alone, without the orbital moments that spin–orbit coupling brings. The real moments on uranium, and their order, may be quite different, and in many such metals they vanish."]}, "run_times": {"this_property": ["The learned potential PET-OMat, first guess at the structure, which DFT may not use (22 atoms): 8 s on 4 vCPUs (AMD EPYC).", "The learned potential PET-OMat, screening and relaxations of candidate slabs, 3 runs (at most 96 atoms): from 42 s (1 face) to 3.0 min (10 faces) on 16 vCPUs, summing to 5.0 min.", "r²SCAN relaxation in a fixed cell, 2 runs (spin-polarised, cell with vacuum): 51 s (22 atoms, 36 k-points, 5 steps) and 31 min (66 atoms, 18 k-points, 9 steps) on 16 vCPUs (AMD EPYC).", "r²SCAN single point, 5 runs (spin-polarised): from 35 s (22 atoms, 81 k-points, cell with vacuum) to 16 min (66 atoms, 36 k-points, cell with vacuum) on 16 vCPUs (AMD EPYC), summing to 27 min.", "r²SCAN relaxation in a fixed cell, 2 runs (spin-polarised, cell with vacuum): 4.8 min (22 atoms, 36 k-points, 4 steps) and 1.7 h (66 atoms, 16 k-points, 5 steps) on 16 vCPUs (AMD EPYC).", "r²SCAN single point (22 atoms, 81 k-points, spin-polarised, cell with vacuum): 1.8 min on 16 vCPUs (AMD EPYC).", "r²SCAN single point (66 atoms, 36 k-points, spin-polarised, cell with vacuum): 54 min on 32 vCPUs (Intel Xeon).", "Together these used 75 vCPU-hours.", "These runs were for 4 cuts of its faces together."]}}